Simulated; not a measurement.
{"formula": "Sc4PdPt2", "space_group": "R-3m", "property": "surface energy and work function", "of": {"face": "(0 1 -1 2)", "termination": "half a plane of Pd, with 2 Sc at 0.94 Å beneath it as cut"}, "method": {"name": "r²SCAN on a slab", "program": "dft", "known_error": "In our r²SCAN tests, work functions were 0.2 eV too low on average and up to 0.7 (37 faces of 16 crystals), and five elements' mean surface energies within 21% of measurement; compounds' are untested."}, "notes": ["The surface stress is rough: in our test on one face of a metal, it went from 0.8 to 1.9 N/m with the mesh and the thickness.", "The cut leaves half of one plane on each side, and a face that ends in a whole plane can have very different values.", "The cut breaks 16.5 Sc–Sc (3.18 to 3.33 Å), 11.0 Sc–Pd (2.84 to 2.85 Å), 11.0 Sc–Pt (2.79 to 2.84 Å) and 8.2 Pd–Pt (3.23 Å) bonds per nm², for the two new faces together.", "The slab is bare and stoichiometric. A learned potential (PET-OMat) chose its cut and starting positions, from which r²SCAN relaxed it. A reconstruction may have been missed, and no other thickness was tried.", "The values leave out spin–orbit coupling."], "values": {"surface_energy_J_per_m2": 1.3, "work_function_eV": 3.14, "tensile_surface_stress_averaged_over_directions_N_per_m": 2.1, "outer_atoms_move_out_from_slab_middle_A": {"Pd": -0.38}}, "structure": {"cell": {"a": 4.606, "c": 22.335}, "sites": [["Sc", "6c", 0, 0, 0.1275], ["Sc", "6c", 0, 0, 0.3781], ["Pd", "3a", 0, 0, 0], ["Pt", "6c", 0, 0, 0.2511]], "relaxed_in": "r²SCAN", "starting_structure": "a calculated one from the Alexandria database", "slab": {"atoms": 56, "thickness_A": 15.0, "surface_cell": {"a": 7.91, "b": 9.21, "gamma": 90.0}}}, "ground_state": {"method": "r²SCAN", "program": "dft", "energy_above_hull_meV_per_atom": 12, "magnetic_order": "none"}, "notes_on_the_results": {"notes": ["Another cut of this face gives 1.31 J/m², as the mean of its two sides."]}, "run_times": {"this_property": ["The learned potential PET-OMat, first guess at the structure, which DFT may not use (7 atoms): 8 s on 4 vCPUs (Intel Xeon).", "The learned potential PET-OMat, screening and relaxations of candidate slabs, 3 runs (at most 112 atoms): from 38 s (1 face) to 2.7 min (14 faces) on 16 vCPUs (Intel Xeon), summing to 4.1 min.", "r²SCAN relaxation in a fixed cell, 4 runs (cell with vacuum): from 12 s (14 atoms, 64 k-points, 5 steps) to 90 s (28 atoms, 40 k-points, 4 steps) on 16 vCPUs, summing to 3.5 min.", "r²SCAN single point, 4 runs: from 39 s (14 atoms, 144 k-points, cell with vacuum) to 2.4 min (7 atoms, 1,512 k-points) on 4 vCPUs (Intel Xeon), summing to 6.5 min.", "r²SCAN single point, 4 runs: from 34 s (14 atoms, 756 k-points) to 2.8 min (28 atoms, 84 k-points, cell with vacuum) on 16 vCPUs, summing to 5.6 min.", "Together these used 4.0 vCPU-hours.", "These runs were for 4 cuts of its faces together."]}}